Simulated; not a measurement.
{"formula": "Cu3AsS4", "space_group": "Pmn2_1", "property": "phonon spectrum", "method": {"name": "harmonic phonons by finite displacements in r²SCAN", "program": "The DFT code for the forces and phonopy 4.13 for the interpolation, with our own scripts for the force constants and sums", "known_error": "In our tests of r²SCAN on insulators without moments, the highest optical frequency at Γ, without any longitudinal shift, was typically 1.3% from the measured one (91 crystals) and the entropy at 298 K 1.2% (62), with nine in ten within about 6 and 4%, but one soft polar mode was 30% too low."}, "notes": ["The force constants are from frozen waves at 8 distinct wavevectors, on a superlattice that is at least 12 Å across.", "The sums over the modes are given whether or not the crystal survives to each temperature, and leave out anharmonicity and thermal expansion.", "An instability between the calculated wavevectors could be missed, as could a weak one to a uniform strain.", "The Debye temperature is that of a Debye spectrum with the same mean frequency, and can lie far from the usual one, which rests on the sound waves.", "The dispersion's lines are in the reciprocal axes of the conventional cell, and run from Γ up to the wave that doubles the primitive cell. A point with * is interpolated, which is least sure for the lowest branches, and can make a real mode imaginary. Without the LO–TO splitting, its longitudinal modes may be too low at ζ = 0, and any interpolated point is less sure.", "Wavevectors q are in the reciprocal axes of the conventional cell.", "The remaining notes are on the crystal's structure and ground state.", "r²SCAN puts Cu's and Ag's filled d levels too high, so such a compound's gap is typically 0.6 to 1.1 eV too narrow, and can close."], "caution": "Some of these results are doubtful; see the notes after them.", "structure": {"cell": {"a": 7.373, "b": 6.407, "c": 6.127}, "sites": [["Cu", "2a", 0, 0.1595, 0], ["Cu", "4b", 0.2494, 0.3285, 0.5047], ["As", "2a", 0, 0.83, 0.498], ["S", "2a", 0, 0.1575, 0.3719], ["S", "2a", 0, 0.8268, 0.8646], ["S", "4b", 0.2489, 0.6626, 0.3747]], "relaxed_in": "r²SCAN", "starting_structure": "a measured one from the Crystallography Open Database"}, "values": {"has_imaginary_modes": false, "highest_frequency_cm-1": 361, "optical_frequencies_at_gamma_cm-1": [63, 69, 71, 78, 82, 82, 84, 85, 94, 102, 105, 107, 112, 117, 137, 142, 151, 152, 157, 172, 172, 242, 246, 249, 254, 256, 261, 261, 264, 278, 279, 282, 285, 291, 296, 302, 307, 307, 323, 324, 332, 339, 345, 347, 348], "frequencies_at_zone_boundary_cm-1": {"q = (0, 1/2, 0)": [51, 54, 56, 66, 68, 68, 77, 80, 80, 85, 95, 96, 105, 106, 110, 112, 115, 123, 148, 150, 151, 151, 172, 173, 243, 244, 250, 250, 256, 261, 263, 271, 275, 277, 279, 287, 289, 290, 306, 307, 313, 316, 330, 331, 339, 344, 350, 361], "q = (1/2, 0, 0)": [54, 54, 57, 57, 78, 78, 84, 84, 89, 89, 98, 98, 106, 106, 111, 111, 116, 116, 148, 148, 155, 155, 171, 171, 244, 244, 256, 256, 259, 259, 270, 270, 282, 282, 286, 286, 291, 291, 292, 292, 314, 314, 333, 333, 344, 344, 348, 348], "q = (0, 0, 1/2)": [55, 55, 57, 57, 73, 73, 77, 77, 82, 82, 95, 95, 98, 98, 105, 105, 133, 133, 154, 154, 160, 160, 164, 164, 244, 244, 248, 248, 259, 259, 267, 267, 276, 276, 283, 283, 292, 292, 301, 301, 319, 319, 332, 332, 345, 345, 351, 351], "q = (1/2, 1/2, 0)": [65, 65, 69, 69, 72, 72, 78, 78, 88, 88, 98, 98, 110, 110, 116, 116, 124, 124, 142, 142, 153, 153, 172, 172, 240, 240, 260, 260, 266, 266, 270, 270, 280, 280, 283, 283, 286, 286, 293, 293, 307, 307, 336, 336, 340, 340, 357, 357], "q = (0, 1/2, 1/2)": [65, 65, 74, 74, 76, 76, 80, 80, 83, 83, 92, 92, 97, 97, 100, 100, 142, 142, 153, 153, 156, 156, 162, 162, 246, 246, 249, 249, 256, 256, 268, 268, 276, 276, 277, 277, 287, 287, 312, 312, 314, 314, 332, 332, 344, 344, 358, 358], "q = (1/2, 1/2, 1/2)": [70, 70, 76, 76, 81, 81, 82, 82, 85, 85, 97, 97, 101, 101, 104, 104, 144, 144, 154, 154, 159, 159, 162, 162, 243, 243, 264, 264, 266, 266, 271, 271, 277, 277, 280, 280, 283, 283, 287, 287, 304, 304, 343, 343, 347, 347, 354, 354], "q = (1/2, 0, 1/2)": [70, 70, 74, 74, 75, 75, 79, 79, 82, 82, 98, 98, 103, 103, 108, 108, 136, 136, 149, 149, 162, 162, 164, 164, 241, 241, 259, 259, 263, 263, 271, 271, 278, 278, 282, 282, 288, 288, 295, 295, 312, 312, 338, 338, 340, 340, 354, 354]}, "dispersion_cm-1": {"(ζ, 0, 0)": {"ζ = 0": [0, 0, 0, 63, 69, 71, 78, 82, 82, 84, 85, 94, 102, 105, 107, 112, 117, 137, 142, 151, 152, 157, 172, 172, 242, 246, 249, 254, 256, 261, 261, 264, 278, 279, 282, 285, 291, 296, 302, 307, 307, 323, 324, 333, 339, 345, 347, 348], "ζ = 1/4*": [29, 30, 57, 71, 73, 75, 75, 83, 84, 85, 87, 97, 104, 105, 108, 113, 116, 128, 146, 150, 153, 157, 171, 172, 245, 247, 249, 253, 256, 261, 267, 267, 276, 282, 283, 285, 291, 293, 300, 300, 310, 321, 331, 331, 339, 344, 346, 350], "ζ = 1/2": [54, 54, 57, 57, 78, 78, 84, 84, 89, 89, 98, 98, 106, 106, 111, 111, 116, 116, 148, 148, 155, 155, 171, 171, 244, 244, 256, 256, 259, 259, 270, 270, 282, 282, 286, 286, 291, 291, 292, 292, 314, 314, 333, 333, 344, 344, 348, 348]}, "(0, ζ, 0)": {"ζ = 0": [0, 0, 0, 63, 69, 71, 78, 82, 82, 84, 85, 94, 102, 105, 107, 112, 117, 137, 142, 151, 152, 157, 172, 172, 242, 246, 249, 254, 256, 261, 261, 264, 278, 279, 282, 285, 291, 296, 302, 307, 307, 323, 324, 333, 339, 345, 347, 348], "ζ = 1/4*": [32, 32, 61, 66, 71, 76, 77, 79, 79, 82, 85, 93, 98, 102, 109, 111, 116, 136, 145, 150, 151, 154, 172, 173, 243, 245, 248, 249, 257, 260, 264, 269, 274, 278, 283, 290, 290, 291, 301, 308, 310, 321, 325, 333, 340, 345, 346, 356], "ζ = 1/2": [51, 54, 56, 66, 68, 68, 77, 80, 80, 85, 95, 96, 105, 106, 110, 112, 115, 123, 148, 150, 151, 151, 172, 173, 243, 244, 250, 250, 256, 261, 263, 271, 275, 277, 279, 287, 289, 290, 306, 307, 313, 316, 330, 331, 339, 344, 350, 361]}, "(0, 0, ζ)": {"ζ = 0": [0, 0, 0, 63, 69, 71, 78, 82, 82, 84, 85, 94, 102, 105, 107, 112, 117, 137, 142, 151, 152, 157, 172, 172, 242, 246, 249, 254, 256, 261, 261, 264, 278, 279, 282, 285, 291, 296, 302, 307, 307, 323, 324, 333, 339, 345, 347, 348], "ζ = 1/4*": [33, 34, 63, 68, 71, 77, 77, 79, 79, 83, 83, 95, 97, 104, 105, 106, 112, 141, 148, 153, 156, 159, 168, 169, 242, 247, 248, 252, 257, 260, 262, 264, 278, 279, 281, 284, 293, 299, 301, 304, 313, 317, 327, 333, 341, 345, 347, 354], "ζ = 1/2": [55, 55, 57, 57, 73, 73, 77, 77, 82, 82, 95, 95, 98, 98, 105, 105, 133, 133, 154, 154, 160, 160, 164, 164, 244, 244, 248, 248, 259, 259, 267, 267, 276, 276, 283, 283, 292, 292, 301, 301, 319, 319, 332, 332, 345, 345, 351, 351]}}, "density_of_states": {"bin_width_cm-1": 20, "percent_of_modes": [0, 0, 2, 13, 10, 9, 2, 8, 5, 0, 0, 0, 9, 12, 10, 6, 4, 8, 0]}, "mean_frequency_cm-1": 200, "mean_frequency_by_element_cm-1": {"Cu": 121, "As": 196, "S": 259}, "debye_temperature_of_the_mean_frequency_K": 383, "widest_gap_cm-1": 67, "branch_groups": [{"branches": 24, "range_cm-1": [0, 173], "kinetic_energy_percent": {"Cu": 67, "S": 17, "As": 16}}, {"branches": 24, "range_cm-1": [240, 361], "kinetic_energy_percent": {"S": 83}}], "zero_point_energy_meV_per_atom": 37.1, "vibrational_free_energy_meV_per_atom": {"50 K": 37, "100 K": 33, "200 K": 16, "298 K": -11, "600 K": -137, "1000 K": -362}, "vibrational_entropy_J_per_K_mol_atoms": {"50 K": 3.4, "100 K": 10.2, "200 K": 22.3, "298 K": 31.0, "600 K": 47.6, "1000 K": 60.1}, "isochoric_heat_capacity_J_per_K_mol_atoms": {"50 K": 6.6, "100 K": 13.7, "200 K": 20.5, "298 K": 22.7, "600 K": 24.4, "1000 K": 24.7}, "isochoric_specific_heat_at_298_K_J_per_g_K": 0.462, "mean_on_site_force_constant_N_per_m": {"Cu": 70, "As": 218, "S": 139}, "rms_displacement_along_one_axis_at_298_K_Å": {"Cu": 0.117, "As": 0.082, "S": 0.093}, "rms_displacement_along_one_axis_at_0_K_Å": {"Cu": 0.052, "As": 0.04, "S": 0.05}, "rms_displacement_by_axis_at_298_K_Å": {"Cu": {"a": 0.121, "b": 0.118, "c": 0.112}, "As": {"a": 0.085, "b": 0.083, "c": 0.079}, "S": {"a": 0.095, "b": 0.094, "c": 0.089}}}, "measured": ["The measured heat capacity is 23.8 J/(K·mol of atoms), at 298.15 K, by quasi-adiabatic calorimetry (Seal et al., Journal of Chemical Thermodynamics, 1996).", "The measured standard entropy is 32.2 J/(K·mol of atoms), at 298.15 K, by quasi-adiabatic calorimetry (Seal et al., Journal of Chemical Thermodynamics, 1996).", "A measured heat capacity is at constant pressure, and so tends to lie above one at constant volume. It also includes any share of the spins and of the conduction electrons.", "A measured entropy includes any share of the spins and of the conduction electrons, and what expansion adds, which a value at a fixed volume leaves out.", "Measured: heat capacity 190 J/(mol K) (298.15 K, quasi-adiabatic calorimetry).", "Measured: heat capacity 190.4 J/(mol K) (enargite, 298.15 K).", "Measured: standard entropy 257.6 J/(mol K) (enargite, 298.15 K).", "Measured: standard entropy 258 J/(mol K) (298.15 K, evaluated compilation)."], "ground_state": {"method": "r²SCAN", "program": "dft", "energy_above_hull_meV_per_atom": 24, "magnetic_order": "none"}, "notes_on_the_results": {"notes": ["With so small a gap the electrons are smeared by 0.15 eV, as a metal's are, which can put some of them across it.", "The band gap in r²SCAN is too small for Born charges, so the LO–TO splitting is left out near Γ, and the top of each band of modes may be too low. So may the highest frequency, and any gap between the bands may be too wide or not be real.", "The zone's boundary is listed only where a wave doubles the cell. The softest mode there has 57% of its kinetic energy on Cu, 26% on S and 17% on As, and moves the atoms mostly along a. Cu moves furthest."]}, "run_times": {"this_property": ["r²SCAN single point, 119 runs: from 27 s (16 atoms, 384 k-points) to 5.8 min (32 atoms, 192 k-points) on 16 vCPUs, summing to 3.8 h.", "phonopy, phonon spectrum and thermal properties from given force constants (16 atoms): 2 s on 4 vCPUs (AMD EPYC).", "phonopy, phonon density of states from given force constants (16 atoms): 1 s on 4 vCPUs (AMD EPYC).", "phonopy, phonon dispersion from given force constants (16 atoms): 1 s on 4 vCPUs (AMD EPYC).", "Together these used 61 vCPU-hours."]}}